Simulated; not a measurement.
{"formula": "Ca2Mg2As2O", "space_group": "I4/mmm", "property": "orbital make-up of the electronic states", "method": {"name": "r²SCAN, with Löwdin's projections of the states", "program": "our DFT code", "known_error": "In our tests on 61 crystals, our DFT code and VASP agreed within 0.05 eV on a centre and 1 point on a share nine times in ten, but another choice of orbitals often changes a share by 10 to 60% of itself, and typically moves a centre by 0.1 eV, or by 0.3 for an early metal's d and 0.7 for a metal's p."}, "notes": ["Our DFT code projects the states on free atoms' orbitals, made orthogonal by Löwdin's method, and our own script averages over energy, so counts and shares are approximate.", "A shell's centre is the mean energy of the middle 80% of its filled states, over all its element's atoms, and its marks are the means around their 10% and 90% points. Its count includes its share of the bonds, so a formally empty shell has one too.", "What a shell has below the lowest energy that is counted, as in the 2s bands of N, O and F, is left out, so its count can be short.", "Energies are from the valence-band top, and states are counted down to −12 eV, or −17 for As 4s. A shell may have gaps between its marks, so its centre is a mean and needn't be a level. Weight in a distant band can pull a mark far out, and the centre too.", "The shares of the highest filled and the lowest empty state are means over any states that are degenerate with them. Those within 0.3 eV can differ, since a flatter band nearby can outweigh that state.", "The rest of the states lies in shells that aren't named, such as most elements' outer s, or in no orbital, as between the atoms. Most metals' empty p shells aren't projected on, so their neighbours' counts and shares take in part of that weight.", "The empty d shell of Ca is projected on for the shares, and not for the counts.", "The d shell of Ca is wide enough to take in part of the neighbours' states, so its weight in the filled states can be too high.", "The remaining notes are on the crystal's structure and ground state.", "The gap in r²SCAN is typically 20 to 30% too narrow, by our tests."], "values": {"filled_shells": {"As 4s": {"electrons_per_atom": 1.8, "centre_eV": -9.75, "lower_mark_eV": -10.2, "upper_mark_eV": -8.1}, "As 4p": {"electrons_per_atom": 5.0, "centre_eV": -1.49, "lower_mark_eV": -3.2, "upper_mark_eV": -0.5}, "O 2p": {"electrons_per_atom": 5.5, "centre_eV": -4.4, "lower_mark_eV": -5.3, "upper_mark_eV": -2.1}}, "shares_within_0.3_eV_of_the_valence_band_top_percent": {"As 4p": 84, "Ca 3d": 9, "O 2p": 5, "the rest": 3}, "shares_within_0.3_eV_of_the_conduction_band_bottom_percent": {"Ca 3d": 77, "As 4p": 4, "the rest": 18}, "shares_of_the_highest_filled_state_percent": {"As 4p": 85, "O 2p": 8, "Ca 3d": 5, "the rest": 3}, "shares_of_the_lowest_empty_state_percent": {"Ca 3d": 79, "the rest": 21}}, "structure": {"cell": {"a": 4.208, "c": 14.993}, "sites": [["Ca", "4e", 0, 0, 0.1655], ["Mg", "4c", 0, 0.5, 0], ["As", "4e", 0, 0, 0.3698], ["O", "2a", 0, 0, 0]], "relaxed_in": "r²SCAN", "starting_structure": "a calculated one, made by putting other elements into a structure from the Materials Project or the Crystallography Open Database and relaxing it with the learned potential PET-OMat"}, "ground_state": {"method": "r²SCAN", "program": "our DFT code", "energy_above_hull_meV_per_atom": 12, "magnetic_order": "none"}, "run_times": {"this_property": ["Our DFT code, r²SCAN single point with density of states, 2 runs (7 atoms, 6×6×6 k-mesh, 14×14×14 k-mesh for the density of states): 9 to 12 s each on 16 vCPUs (AMD EPYC).", "Of these, the runs added for the analysis of the shells (methods run: r²SCAN) used 2.4 vCPU-minutes.", "Of these, the runs added for the analysis of the band edges (methods run: r²SCAN) used 3.2 vCPU-minutes.", "A calculation may also rest on runs that weren't added for it."]}}